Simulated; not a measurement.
{"formula": "Fr2IrF6", "space_group": "I4/mmm", "property": "band gap", "method": {"name": "HSE06, without phonons or spin–orbit coupling", "program": "The DFT code (and the DFT code for the ground state's spin–orbit coupling)", "known_error": "In our one test on a magnet of a 4d or 5d metal HSE06's gap was about 2 eV wider than the measured one, and in 44 magnetic insulators of 3d metals it missed by 0.7 eV on average."}, "notes": ["The least direct gap is taken within one spin.", "Spin–orbit coupling, which is left out, may change this gap.", "An atomic sphere holds only a third to three quarters of a 4d or 5d ion's spin.", "Coordinates of k are in the reciprocal axes of the conventional cell.", "The remaining notes are on the crystal's structure and ground state.", "Nearly all the compounds of Fr from which the hull is built are copies of like elements' compounds, so a missing competing phase is likelier than usual.", "The magnetic orders were compared without spin–orbit coupling, which is strong on Ir, and can change which is lowest.", "r²SCAN can choose the wrong magnetic order, or give one to a crystal that really has none."], "caution": "The crystal's structure or ground state is in some doubt; see the notes after the results.", "structure": {"cell": {"a": 6.419, "c": 9.565}, "sites": [["Fr", "4d", 0, 0.5, 0.25], ["Ir", "2a", 0, 0, 0], ["F", "4e", 0, 0, 0.2078], ["F", "8h", 0.2126, 0.2126, 0]], "relaxed_in": "r²SCAN", "starting_structure": "a guess, made by putting other elements into another crystal's structure, with its cell estimated from like compounds, by learned potentials and a fit to DFT's volumes"}, "values": {"band_gap_eV": 2.14, "gap_type": "indirect, but nearly direct", "valence_top_at": "Γ", "conduction_bottom_at": "zone-boundary point k = (0, 0, 1)", "least_direct_gap_eV": 2.17, "least_direct_gap_at": "zone-boundary point k = (0, 0, 1)", "band_gap_with_spin_orbit_eV": null, "sizes_of_the_largest_moments_within_atomic_spheres_μB": {"Ir": 0.54}}, "ground_state": {"method": "r²SCAN", "program": "The DFT code, and the DFT code for spin–orbit coupling, in r²SCAN's locally collinear form", "energy_above_hull_meV_per_atom": 0, "band_gap_eV": 0.54, "band_gap_with_spin_orbit_eV": 0.79, "magnetic_order": "ferromagnetic", "kind_of_order_is_decided_in_this_method": false}, "notes_on_the_results": {"notes": ["Both edges belong to the minority spin.", "HSE06 with spin–orbit coupling isn't set up here for magnets. The change that the coupling makes in r²SCAN would leave a gap of 2.39 eV, but what it does to this partly filled shell there needn't hold in HSE06.", "The remaining notes are on the crystal's structure and ground state.", "The crystal's relaxation began in space group Fm-3m with 9 atoms in the primitive cell, and didn't keep that symmetry.", "The magnetic order is undecided, since the lowest states are too close to rank with confidence.", "Spin–orbit coupling takes the ground state's largest spin moment from 0.51 to 0.04 μB.", "The two runs' gaps are 0.82 eV with the coupling and 0.57 eV without it, and the gap that is given adds that change to the ground state's own.", "With spin–orbit coupling, Ir's spin density can point many ways within each atom, and r²SCAN has no unique form for that. The run with it takes the locally collinear form, which follows the spin's direction at each point. The gap and Ir's spin can depend strongly on that choice, and on the code. The projected form, which is the DFT code's default and takes only the spin along one axis, tends to give narrower gaps, and the multicollinear form wider ones. None is known to be the most accurate."]}, "run_times": {"this_property": ["HSE06 single point with band energies (9 atoms, 75 k-points, bands at 4 k-points, spin-polarised): 37 s on 32 vCPUs (Intel Xeon)."]}}